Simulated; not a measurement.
{"formula": "Dy", "space_group": "P6_3/mmc", "property": "sound speeds, the Debye temperature, and rough estimates of the thermal conductivity", "method": {"name": "Christoffel's equation for sound, starting from the crystal as relaxed in SCAN", "program": "VASP 6.6.1", "in_general": "The elastic constants, from strained cells in the ground state's own method, give the speeds and the Debye temperature. Cahill's model gives the conductivity of a glass, and Slack's formula a rough one for the crystal, with no scattering calculated and the anharmonicity guessed from Poisson's ratio. In our test on 51 measured crystals, with r²SCAN's elastic constants, Slack's was typically off by a factor of 2.6, either way. The ground state's own program gives the stresses. Our own scripts fit the elastic constants to them, and apply the published formulas.", "caveats": ["Our PAW files hold the 4f electrons of Dy in the core, as those of a trivalent ion, so its 4f moments and levels are left out unless a method treats that shell by name."]}, "caution": "Some of these results are doubtful; see the notes after them.", "values": {"longitudinal_sound_speed_of_a_polycrystal_in_km/s": null, "shear_sound_speed_of_a_polycrystal_in_km/s": null, "Debye_mean_of_the_sound_speeds_in_km/s": null, "highest_sound_speed_in_any_direction_in_km/s": null, "lowest_sound_speed_in_any_direction_in_km/s": null, "acoustic_impedance_of_a_polycrystal_in_MRayl": null, "Debye_temperature_from_the_elastic_constants_in_K": null, "least_lattice_thermal_conductivity_at_300_K_by_Cahill's_model_in_W/(m_K)": null, "lattice_thermal_conductivity_at_300_K_by_Slack's_formula_in_W/(m_K)": null}, "structure": {"cell": {"a": 3.587, "c": 5.567}, "sites": [["Dy", "2c", "1/3", "2/3", 0.25]], "relaxed_in": "SCAN", "starting_structure": "a measured one from the Crystallography Open Database"}, "notes_on_the_results": {"notes": ["Sound, from the elastic constants by VASP's SCAN: not settled. A strained cell lies 5.9 meV per atom lower than it would if its stress were linear in the strain, so the stresses give no reliable elastic constants. That can happen where a strain lets an open shell's orbitals or spins settle into another state, or where the crystal is near an instability."]}, "run_times": {"this_calculation": ["The learned potential PET-OMat, finite-difference Hessian to precondition DFT's relaxation, 5 runs (2 atoms): 1 to 9 s each on 4 vCPUs (AMD EPYC), summing to 20 s.", "VASP, SCAN relaxation in a fixed cell for the elastic constants, 3 runs (2 atoms, 7,935 k-points, spin-polarised, 1 step): 2.6 to 41 min each on 16 vCPUs, summing to 46 min.", "VASP, SCAN relaxation in a fixed cell for the elastic constants, 2 runs (2 atoms, 7,935 k-points, spin-polarised): 46 min (2 steps) and 73 min (3 steps) on 32 vCPUs (AMD EPYC).", "Together these used 76 vCPU-hours."]}}